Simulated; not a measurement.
{"formula": "Nb4Co5Bi5", "space_group": "I-4", "property": "band gap under pressure", "method": {"name": "r²SCAN, from cells of slightly less and more volume with the shape and atoms relaxed, at 0 K", "program": "dft", "known_error": "In our tests of r²SCAN on nine mostly stiff crystals without moments, the gap's dE/d ln V was on average 1.0 eV from the measured one and its dE/dP 7 meV per GPa, though a soft crystal's error per GPa can be many times that."}, "notes": ["The slopes leave out spin–orbit coupling, which can change them.", "The remaining notes are on the crystal's structure and ground state.", "r²SCAN puts the magnetic metals Cr, Fe and Co too low in energy beside many of their compounds, so one that has been made can seem unstable, most of all where that element is among its competing phases."], "caution": "Some of these results are doubtful; see the notes after them.", "values": {"gap_slope_with_pressure_meV_per_GPa": 7.0, "gap_slope_with_log_volume_eV": -0.95, "least_direct_gap_slope_with_log_volume_eV": -1.05, "hydrostatic_bulk_modulus_GPa": 136}, "structure": {"cell": {"a": 9.466, "c": 6.047}, "sites": [["Nb", "8g", 0.0947, 0.198, 0.2582], ["Co", "2a", 0, 0, 0], ["Co", "8g", 0.1074, 0.7162, 0.4715], ["Bi", "2c", 0, 0.5, 0.25], ["Bi", "8g", 0.0888, 0.2226, 0.7603]], "relaxed_in": "r²SCAN", "starting_structure": "a calculated one from the Open Quantum Materials Database"}, "ground_state": {"method": "r²SCAN", "program": "dft", "energy_above_hull_meV_per_atom": 67, "band_gap_eV": 1.06, "band_gap_with_spin_orbit_eV": 1.03, "magnetic_order": "none"}, "notes_on_the_results": {"notes": ["With 2% less and more volume (steps of 0.02 in ln V), and the shape and atoms relaxed, the pressure changes by +2.84 and −2.58 GPa, which is a bulk modulus of 136 GPa. Each 1% of volume changes a by 0.34% and c by 0.32%.", "The r²SCAN gap changes by +18 meV when squeezed and by −20 meV when stretched, so dE/d ln V is −0.95 eV and dE/dP is 7.0 meV per GPa.", "The least direct gap changes by +21 meV when squeezed and by −21 meV when stretched, so its dE/d ln V is −1.05 eV and its dE/dP is 7.7 meV per GPa.", "A slope of under 1 eV in the volume is within the method's error, so even its sign is unsure.", "The remaining notes are on the crystal's structure and ground state.", "Spin–orbit coupling narrows the gap in r²SCAN little, if at all. In our tests on such compounds of Pb, Bi or Po, that gap was typically 20 to 30% narrower than HSE06's, which may itself be too wide."]}, "run_times": {"this_property": ["r²SCAN relaxation in a fixed cell, 5 runs (14 atoms, 160 k-points): from 16 s (1 step) to 32 s (4 steps) on 16 vCPUs (AMD EPYC), summing to 1.9 min.", "r²SCAN single point with band energies, 3 runs (14 atoms, 32 k-points, bands at 40 k-points): 35 to 36 s each on 4 vCPUs (AMD EPYC), summing to 1.8 min.", "Together these used 38 vCPU-minutes."]}}